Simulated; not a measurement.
{"formula": "ZnFeO(PO4)", "space_group": "Cc", "property": "band gap", "method": {"name": "HSE06, without phonons or spin–orbit coupling", "program": "dft", "known_error": "In our tests on 44 magnetic insulators of 3d metals, HSE06 missed the measured gap, mostly an edge of absorption, by 0.7 eV on average, and was usually too wide."}, "notes": ["Whether the gap is direct is judged in the zone of the magnetic cell, which is twice as large as the crystal's primitive cell and folds its bands.", "Excitations within a partly filled d shell can absorb light far below this gap.", "The remaining notes are on the crystal's structure and ground state.", "r²SCAN+U can choose the wrong magnetic order, or give one to a crystal that really has none."], "structure": {"cell": {"a": 7.364, "b": 8.032, "c": 7.07, "beta": 117.69}, "sites": [["Zn", "4a", 0, 0.188, 0], ["Fe", "4a", 0.002, 0.495, 0.2713], ["P", "4a", 0.0026, 0.1402, 0.5211], ["O", "4a", 0.0026, 0.4178, 0.02], ["O", "4a", 0.0229, 0.2494, 0.355], ["O", "4a", 0.1828, 0.0135, 0.6232], ["O", "4a", 0.3208, 0.4847, 0.9152], ["O", "4a", 0.4831, 0.2532, 0.1913]], "relaxed_in": "r²SCAN+U (U = 2.5 eV on Fe)", "starting_structure": "a calculated one from the Materials Project"}, "values": {"band_gap_eV": 3.6, "gap_type": "indirect, but nearly direct", "least_direct_gap_eV": 3.62, "sizes_of_the_largest_moments_within_atomic_spheres_μB": {"Fe": 3.97}}, "ground_state": {"method": "r²SCAN+U", "program": "dft", "energy_above_hull_meV_per_atom": 38, "band_gap_eV": 2.51, "magnetic_order": "antiferromagnetic"}, "notes_on_the_results": {"notes": ["The remaining notes are on the crystal's structure and ground state.", "The crystal's relaxation began in space group P1 with 16 atoms in the primitive cell, and ended within 0.03 Å of the higher symmetry of space group Cc."]}, "run_times": {"this_property": ["HSE06 single point with band energies (32 atoms, 3×3×3 k-mesh, bands at 8 k-points, spin-polarised): 3.2 min on 16 vCPUs (AMD EPYC)."]}}